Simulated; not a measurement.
{"formula": "Na2CuMnI6", "space_group": "R3", "property": "plasma frequency and Fermi velocity", "method": {"name": "r²SCAN+U+rVV10 (U = 1.7 eV on Mn)", "program": "The DFT code and BoltzTraP2 26.3.1", "known_error": "In our tests on 28 metals, its plasma frequencies missed the measured ones by 13% in the median and were mostly too high, most of all in the magnets Fe and FeSn, at 1.7 and 2.6 times the measured."}, "notes": ["BoltzTraP2 interpolated the bands from 294 irreducible k-points. The sums over the Fermi surface are at 300 K, without spin–orbit coupling. The plasma frequency is Drude's, unscreened. All electrons are taken to have one mean free path λ, which isn't calculated. Correlations that make electrons heavier are left out.", "These figures depend on the U, and this method can leave a real Mott insulator metallic.", "These are the figures of the magnetic order that is given, and can change much with that order.", "The remaining notes are on the crystal's structure and ground state.", "r²SCAN binds monovalent Cu in halides too weakly against divalent Cu and the metal, by 0.3 to 0.5 eV for each Cu atom in our tests against measurement. So it makes the real CuCl, CuBr and CuI unstable, and halides with less Cu too stable.", "r²SCAN+U+rVV10 can choose the wrong magnetic order, or give one to a crystal that really has none."], "caution": "The crystal's structure or ground state is in some doubt; see the notes after the results.", "structure": {"cell": {"a": 7.529, "c": 21.032}, "sites": [["Na", "3a", 0, 0, 0], ["Na", "3a", 0, 0, 0.482], ["Cu", "3a", 0, 0, 0.2142], ["Mn", "3a", 0, 0, 0.7974], ["I", "9b", 0.0168, 0.3731, 0.5561], ["I", "9b", 0.0423, 0.7, 0.3921]], "relaxed_in": "r²SCAN+U+rVV10 (U = 1.7 eV on Mn)", "starting_structure": "a calculated one from the Alexandria database"}, "values": {"plasma_frequency_eV": 0.86, "rms_fermi_velocity_1e5_m_per_s": 1.33, "resistivity_times_mean_free_path_1e-16_ohm_m2": 98.0, "lowest_plasma_frequency_eV": 0.31, "highest_plasma_frequency_eV": 1.03, "resistivity_times_mean_free_path_along_best_axis_1e-16_ohm_m2": 70.0, "resistivity_times_mean_free_path_along_worst_axis_1e-16_ohm_m2": 490, "spin_polarisation_of_current_percent": 100}, "ground_state": {"method": "r²SCAN+U+rVV10", "program": "dft", "energy_above_hull_meV_per_atom": 102, "magnetic_order": "ferromagnetic"}, "notes_on_the_results": {"notes": ["The plasma frequency is 1.03 eV in the ab plane and 0.31 along c, with a root mean square of 0.86.", "The resistivity times λ is 70.0 × 10⁻¹⁶ Ω m² in the ab plane and 490 along c, with a harmonic mean of 98.0.", "The mean plasma frequency is 0.86 eV for the majority spin and 0.01 eV for the minority spin, which add in squares. In these sums the two spins have 0.55 and 0.00 states per eV and atom. With one relaxation time, the current's spin polarisation is 100%, in favour of the majority spin.", "The remaining notes are on the crystal's structure and ground state.", "The Mn ions lie on a symmetry axis and, by a rough count from the net moment, may have their d level partly filled. Uniform strains that split it led to no clearly lower state, but no run started from a Jahn–Teller distortion that alternates from ion to ion. So r²SCAN+U+rVV10 could have missed a gap that needs such a distortion, or an order of the orbitals or charges.", "The crystal comes out as a metal with its U, which suits insulators: a U favours moments, and an order of charges or orbitals that would open a gap can be missed.", "Spin–orbit coupling takes the ground state's density of states at the Fermi level from 0.54 to 0.66 per eV per atom."]}, "run_times": {"this_property": ["r²SCAN+U+rVV10 single point with band energies, 5 runs (10 atoms, 392 k-points, spin-polarised): from 58 s (bands at 40 k-points) to 3.1 min (bands at 320 k-points) on 16 vCPUs, summing to 8.8 min.", "BoltzTraP2, band interpolation and Boltzmann transport, 3 runs (10 atoms, 12 bands): from 3 s (40 irreducible k-points) to 4 s (294 irreducible k-points) on 4 vCPUs (AMD EPYC), summing to 11 s.", "Together these used 2.3 vCPU-hours."]}}